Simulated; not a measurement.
{"material": "amorphous SiO₂/largely crystalline HfO₂ with an oxide layer of 75% Sc and 25% Sm", "family": "dipole layers between amorphous silica and largely crystalline hafnia", "design": {"dopant": "Sm", "codopant": "Sc", "share": 75}, "added_cations_1e14_per_cm2": {"Sc": 5.44, "Sm": 1.81}, "method": "Learned potentials made this structure. NEP89 quenched the two films, and PET-MAD relaxed them, and then, with every mass set to 25 u, melted the middle of the stack at 5000 K, held it at 3200 K for 4.5 ps, cooled it to 1400 K in 9 ps and then to 100 K, and relaxed it. r²SCAN in our DFT code at 500 eV (PAW, Γ point, dipole correction) then relaxed it for up to 12 steps, towards 0.12 eV/Å. Atoms tagged 0 stayed where the potentials put them, and those tagged 2 moved as one body. The undoped stacks' and crystalline oxides' values were calculated beforehand in our DFT code, with the same PAW files. A threshold shift is the vacuum step of a blank, which is the same stack with a layer of HfO₂, less this stack's. The learned potential is poor for open 4f shells, so it melted Y in place of Sm, and only the DFT relaxation tells the two apart. There Sm is trivalent, with its 4f electrons held in the core, so their levels are left out of the gap.", "check_against_measurements": "This method missed its check: for six elements, differences between mean shifts were 0.32 V off, where 0.25 was allowed and predicting no change gives 0.44. That supports a large change's direction, and not its size. The other quantities are unchecked. Measured with Sc alone, in other stacks: −0.05 V for a whole film of its oxide, with fixed charge taken out (Adachi et al., ECS Transactions 11(4), 157, 2007). No measured shift was compared for Sm.", "limits": "There is no silicon channel, gate metal or fixed charge, and the layer was put at the interface by hand. The potentials have no explicit long-range electrostatics. PET-MAD's energies favour large dipoles more than r²SCAN's do, so it probably exaggerates differences between layers. The slab's free faces can set its gap. The melt's height is fixed by an assumed volume for each oxide, which the added thickness mostly repeats.", "note": "This is one small glass. Its step scatters from glass to glass by 0.6 to 1.2 V, depending on the layer, so only the mean of many is a prediction. A state's shares are as our DFT code divides it among the atoms, and another division would give other shares.", "caution": "Some of these results are doubtful; see the notes after them.", "zero_of_the_shifts": "The blank only adds HfO₂ to HfO₂, which should shift nothing, yet its vacuum step lies 0.26 ± 0.05 V from that of the stack with no layer, for an unknown cause. So the zero of these shifts is unsure by about that much, and those from the blank were mostly more negative than the measured ones. This layer's mean shift is negative from the blank and positive from the stack with no layer, so the calculation doesn't show which way it moves a threshold.", "threshold_shift_of_all_cells_V": {"mean": -0.193, "standard_error": 0.064, "cells": 128, "mean_from_the_stack_with_no_layer": 0.072}, "r2SCAN": {"vacuum_step_hafnia_less_silica_eV": -1.138, "slab_gap_eV": 4.374, "highest_filled_state_shares": {"O": 0.96, "Si": 0.0, "Hf": 0.04, "Sc": 0.0, "Sm": 0.0}, "lowest_empty_state_shares": {"O": 0.3, "Si": 0.01, "Hf": 0.14, "Sc": 0.53, "Sm": 0.02}, "threshold_shift_V": -0.29, "largest_force_left_eV_per_angstrom": 0.104, "dopants": {"Sc": {"effective_coordination_number": 4.58, "oxygen_bond_angstrom": 2.038, "share_of_its_oxygens_on_Si": 0.67, "share_of_its_oxygens_on_Hf": 0.56}, "Sm": {"effective_coordination_number": 5.82, "oxygen_bond_angstrom": 2.352, "share_of_its_oxygens_on_Si": 0.42, "share_of_its_oxygens_on_Hf": 0.92}}, "Si_O_Si_bridges": 38, "oxygens_on_one_Si": 20, "O_O_bonds": 0}, "structure_from_the_learned_potentials": {"cell_angstrom": [10.5, 10.5, 29.0], "elements": "O Si Si Si O O O Si O O O Si Si O Si O Si Si Si O Si O O Si O O O Si Si O O O O O Si O O Si O O Si O O O O Si O O Si O O O O Si O Si O O O Si Si O O Si O O O O O O O O O O O O O O O Hf O O O Hf O O O Hf O O Hf O Hf O O O O Hf O O O Hf O O Hf O O Hf Hf Hf O O O Hf O Hf O O O O O Hf Hf Hf Hf O O O Hf Hf O O Hf O O O Hf Hf Hf O Hf O O O Sc O Sc Sm O Sc O O O O O O Sm O O Sc O O Sc Sc", "tags": "00111100000110111001000110100110001110100111110011010100111110001101111012212111111212121221211121122221122121122121221212122111122212221121222111111111111111111111", "positions_angstrom": [[3.377, 3.662, 6.144], [4.443, 4.417, 7.128], [7.197, 6.601, 9.309], [5.749, 0.63, 14.963], [7.542, 9.576, 12.133], [9.694, 8.384, 12.028], [4.053, 10.207, 8.593], [3.452, 9.07, 7.59], [10.32, 10.194, 5.958], [0.429, 7.787, 7.241], [9.6, 4.135, 7.456], [6.127, 10.324, 12.235], [3.877, 0.127, 10.175], [0.727, 4.237, 5.5], [6.868, 2.785, 11.766], [2.611, 10.029, 11.002], [9.522, 8.537, 10.351], [1.226, 7.245, 8.59], [0.24, 4.218, 8.574], [1.898, 6.054, 15.98], [5.361, 7.169, 7.072], [0.87, 9.965, 8.413], [9.397, 2.346, 5.467], [8.445, 8.676, 13.145], [0.673, 1.385, 10.2], [4.699, 8.564, 6.686], [2.802, 1.104, 13.736], [9.644, 3.925, 5.869], [10.428, 0.563, 9.088], [4.709, 0.014, 16.069], [9.335, 10.063, 9.838], [4.219, 6.012, 7.005], [7.773, 5.666, 8.1], [6.551, 6.678, 6.08], [5.126, 5.911, 14.567], [3.51, 4.313, 11.203], [10.253, 3.911, 10.034], [0.819, 9.331, 6.913], [6.347, 1.387, 12.289], [2.749, 7.837, 8.428], [1.814, 3.294, 6.347], [8.391, 7.654, 9.684], [7.228, 1.089, 15.414], [6.99, 8.895, 17.153], [0.349, 2.927, 12.442], [2.503, 4.87, 15.076], [6.019, 4.172, 6.736], [0.948, 5.666, 8.686], [1.82, 10.367, 14.188], [5.865, 3.236, 10.556], [9.992, 1.498, 7.834], [0.714, 10.412, 13.006], [1.41, 1.772, 5.937], [4.307, 3.348, 10.14], [2.364, 9.515, 6.462], [7.235, 5.285, 6.59], [4.144, 4.869, 15.345], [3.687, 1.794, 10.329], [0.541, 7.921, 9.994], [9.722, 3.654, 11.546], [3.314, 5.563, 12.244], [4.112, 3.984, 8.653], [5.928, 7.349, 8.6], [10.37, 1.303, 6.253], [6.777, 5.898, 10.667], [9.219, 5.037, 12.191], [1.483, 3.366, 7.945], [1.696, 0.23, 15.798], [5.182, 10.036, 10.965], [8.389, 2.706, 11.275], [2.363, 5.063, 13.48], [8.346, 4.826, 5.474], [10.429, 1.671, 17.64], [3.354, 5.349, 21.716], [10.353, 0.098, 21.712], [6.735, 1.139, 18.046], [6.853, 7.876, 21.525], [5.086, 7.367, 15.272], [8.472, 3.967, 19.145], [3.344, 8.083, 19.469], [5.109, 6.664, 19.858], [8.65, 1.571, 19.88], [3.267, 1.541, 17.767], [10.354, 3.875, 23.101], [1.879, 6.644, 19.903], [8.602, 2.581, 23.473], [3.334, 4.276, 17.916], [1.603, 1.212, 21.995], [6.779, 6.452, 17.817], [5.103, 7.834, 23.481], [3.354, 3.873, 23.098], [5.19, 9.178, 19.405], [5.105, 1.21, 21.995], [8.636, 9.087, 14.704], [0.032, 4.303, 17.634], [8.764, 3.31, 15.484], [3.352, 2.622, 21.512], [6.897, 2.699, 19.336], [3.173, 9.419, 17.81], [1.607, 5.021, 23.532], [3.353, 0.095, 21.709], [8.604, 6.467, 22.012], [1.603, 2.581, 23.466], [6.309, 3.771, 17.27], [3.276, 2.876, 19.421], [8.604, 10.278, 23.529], [10.354, 5.351, 21.72], [6.897, 7.964, 19.257], [10.353, 9.13, 23.108], [7.406, 7.51, 15.655], [4.789, 5.89, 12.978], [5.104, 2.58, 23.467], [10.346, 2.626, 21.514], [1.666, 5.531, 18.214], [5.104, 5.02, 23.531], [10.209, 8.294, 19.426], [10.345, 7.878, 21.526], [8.601, 7.835, 23.487], [0.062, 6.821, 18.157], [6.852, 2.624, 21.513], [8.851, 6.459, 16.175], [8.603, 1.214, 21.998], [6.851, 3.319, 15.354], [5.106, 6.462, 22.009], [6.855, 3.873, 23.1], [1.56, 9.245, 19.679], [3.506, 6.823, 17.848], [4.908, 1.428, 19.823], [4.96, 0.216, 18.164], [3.354, 9.129, 23.104], [6.856, 5.349, 21.717], [1.605, 10.276, 23.526], [10.233, 2.871, 19.374], [5.102, 10.276, 23.527], [1.601, 7.834, 23.479], [8.605, 5.022, 23.533], [5.104, 5.304, 18.225], [1.5, 0.16, 18.15], [6.854, 9.128, 23.107], [1.556, 1.451, 19.783], [1.604, 6.464, 22.009], [6.854, 0.096, 21.712], [3.351, 7.874, 21.524], [8.575, 6.774, 19.823], [1.657, 8.553, 11.96], [6.63, 5.43, 14.906], [3.252, 1.782, 15.63], [3.174, 8.131, 16.006], [5.186, 3.928, 19.656], [8.864, 5.678, 17.983], [2.68, 6.911, 11.678], [1.945, 3.392, 15.484], [2.359, 8.822, 14.033], [5.564, 10.054, 13.745], [10.438, 9.52, 17.726], [8.435, 9.285, 19.314], [8.486, 10.483, 17.3], [5.094, 2.162, 14.855], [6.769, 3.715, 13.097], [7.405, 5.588, 12.489], [1.513, 3.986, 19.637], [7.564, 7.336, 13.454], [0.003, 3.036, 16.143], [1.542, 1.491, 11.903]]}, "structure_after_r2SCAN": {"cell_angstrom": [10.5, 10.5, 29.0], "elements": "O Si Si Si O O O Si O O O Si Si O Si O Si Si Si O Si O O Si O O O Si Si O O O O O Si O O Si O O Si O O O O Si O O Si O O O O Si O Si O O O Si Si O O Si O O O O O O O O O O O O O O O Hf O O O Hf O O O Hf O O Hf O Hf O O O O Hf O O O Hf O O Hf O O Hf Hf Hf O O O Hf O Hf O O O O O Hf Hf Hf Hf O O O Hf Hf O O Hf O O O Hf Hf Hf O Hf O O O Sc O Sc Sm O Sc O O O O O O Sm O O Sc O O Sc Sc", "tags": "00111100000110111001000110100110001110100111110011010100111110001101111012212111111212121221211121122221122121122121221212122111122212221121222111111111111111111111", "positions_angstrom": [[3.377, 3.662, 6.144], [4.443, 4.417, 7.128], [7.198, 6.604, 9.296], [5.728, 0.615, 14.715], [7.626, 9.604, 12.02], [9.71, 8.35, 12.0], [4.053, 10.207, 8.593], [3.452, 9.07, 7.59], [10.32, 10.194, 5.958], [0.429, 7.787, 7.241], [9.6, 4.135, 7.456], [6.184, 10.296, 12.073], [3.892, 0.103, 10.154], [0.727, 4.237, 5.5], [6.902, 2.77, 11.623], [2.609, 10.025, 10.94], [9.491, 8.551, 10.34], [1.226, 7.245, 8.59], [0.24, 4.218, 8.574], [1.837, 5.952, 15.764], [5.361, 7.169, 7.072], [0.87, 9.965, 8.413], [9.397, 2.346, 5.467], [8.467, 8.709, 13.094], [0.692, 1.425, 10.147], [4.699, 8.564, 6.686], [2.834, 1.023, 13.536], [9.644, 3.925, 5.869], [10.428, 0.563, 9.088], [4.706, -0.002, 15.821], [9.34, 10.084, 9.849], [4.219, 6.012, 7.005], [7.773, 5.666, 8.1], [6.551, 6.678, 6.08], [5.087, 5.9, 14.351], [3.512, 4.223, 11.148], [10.299, 3.932, 10.051], [0.819, 9.331, 6.913], [6.371, 1.362, 12.107], [2.749, 7.837, 8.428], [1.814, 3.294, 6.347], [8.363, 7.687, 9.654], [7.214, 1.087, 15.102], [6.808, 8.921, 16.957], [0.351, 2.91, 12.466], [2.477, 4.815, 14.838], [6.019, 4.172, 6.736], [0.948, 5.666, 8.686], [1.814, 10.315, 13.964], [5.917, 3.222, 10.411], [9.992, 1.498, 7.834], [0.646, 10.467, 12.872], [1.41, 1.772, 5.937], [4.341, 3.3, 10.092], [2.364, 9.515, 6.462], [7.235, 5.285, 6.59], [4.116, 4.836, 15.1], [3.736, 1.76, 10.307], [0.501, 7.926, 9.953], [9.752, 3.65, 11.548], [3.304, 5.563, 12.045], [4.112, 3.984, 8.653], [5.928, 7.349, 8.6], [10.37, 1.303, 6.253], [6.821, 5.871, 10.647], [9.259, 5.024, 12.217], [1.483, 3.366, 7.945], [1.779, 0.081, 15.586], [5.217, 9.958, 10.846], [8.44, 2.7, 11.203], [2.314, 5.139, 13.271], [8.346, 4.826, 5.474], [10.488, 1.598, 17.315], [3.374, 5.27, 21.419], [10.372, 0.019, 21.416], [6.769, 1.124, 17.729], [6.872, 7.798, 21.228], [5.033, 7.348, 15.054], [8.49, 3.889, 18.844], [3.373, 8.008, 19.206], [5.128, 6.581, 19.572], [8.679, 1.497, 19.578], [3.307, 1.46, 17.51], [10.374, 3.796, 22.804], [1.872, 6.583, 19.622], [8.622, 2.503, 23.176], [3.351, 4.188, 17.632], [1.623, 1.133, 21.698], [6.758, 6.437, 17.49], [5.122, 7.755, 23.184], [3.374, 3.795, 22.801], [5.216, 9.109, 19.214], [5.125, 1.132, 21.698], [8.618, 9.143, 14.648], [0.039, 4.221, 17.347], [8.734, 3.281, 15.291], [3.372, 2.544, 21.215], [6.92, 2.634, 19.051], [3.238, 9.372, 17.61], [1.627, 4.943, 23.235], [3.373, 0.017, 21.412], [8.623, 6.388, 21.715], [1.622, 2.502, 23.169], [6.314, 3.76, 17.006], [3.309, 2.796, 19.133], [8.623, 10.199, 23.232], [10.374, 5.272, 21.423], [6.914, 7.911, 18.998], [10.372, 9.052, 22.811], [7.292, 7.463, 15.53], [4.762, 5.914, 12.768], [5.123, 2.501, 23.17], [10.366, 2.548, 21.217], [1.672, 5.438, 17.958], [5.124, 4.942, 23.234], [10.248, 8.196, 19.131], [10.364, 7.799, 21.229], [8.62, 7.756, 23.19], [0.073, 6.718, 17.873], [6.872, 2.546, 21.216], [8.83, 6.486, 15.921], [8.622, 1.136, 21.701], [6.831, 3.276, 15.114], [5.125, 6.384, 21.712], [6.874, 3.795, 22.803], [1.584, 9.174, 19.428], [3.497, 6.733, 17.598], [4.954, 1.348, 19.534], [5.053, 0.103, 17.905], [3.373, 9.051, 22.807], [6.875, 5.271, 21.42], [1.624, 10.198, 23.229], [10.253, 2.782, 19.073], [5.122, 10.198, 23.23], [1.62, 7.756, 23.182], [8.625, 4.944, 23.236], [5.096, 5.239, 17.956], [1.542, 0.078, 17.908], [6.873, 9.05, 22.81], [1.565, 1.382, 19.505], [1.623, 6.385, 21.712], [6.874, 0.018, 21.416], [3.371, 7.796, 21.227], [8.578, 6.684, 19.522], [1.656, 8.483, 11.767], [6.597, 5.427, 14.684], [3.274, 1.715, 15.434], [3.048, 8.1, 15.773], [5.197, 3.858, 19.376], [8.874, 5.595, 17.68], [2.688, 6.866, 11.372], [1.96, 3.316, 15.197], [2.304, 8.764, 13.725], [5.563, 9.999, 13.541], [10.532, 9.403, 17.426], [8.479, 9.184, 18.974], [8.548, 10.412, 16.878], [5.065, 2.14, 14.604], [6.761, 3.698, 12.944], [7.448, 5.595, 12.467], [1.529, 3.901, 19.355], [7.535, 7.399, 13.357], [0.008, 2.991, 15.838], [1.574, 1.525, 11.828]]}, "notes_on_the_results": {"known_limit": "Where our DFT code holds a lanthanide's 4f shell in the core, it uses pslibrary's PAW files with an added f projector. That projector was set by agreement with VASP, so a repeat in VASP isn't wholly independent. "}, "run_times": ["melt and quench of 2 cells with the learned potential PET-MAD, 64 runs (164 atoms): 2,531 to 5,647 s each on 4 vCPUs (AMD EPYC, Intel Xeon).", "r²SCAN relaxation in our DFT code, 128 runs (164 atoms): 131 to 772 s each on 16 vCPUs (AMD EPYC, Intel Xeon).", "HSE06 single point in our DFT code, 4 runs (164 atoms): 539 to 1,003 s each on 16 vCPUs (AMD EPYC, Intel Xeon)."]}